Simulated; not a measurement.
{"formula": "Tl2CuBr4", "space_group": "P4/mmm", "property": "electric field gradients and quadrupole couplings", "method": {"name": "r²SCAN+U+rVV10 (U = 3 eV on Cu)", "program": "dft", "known_error": "In our tests on 74 crystals, none a known magnet or with a U, 83 quadrupole couplings lay typically 10% from the measured ones, but small ones can be far off, and in four salts with nearly degenerate d orbitals Fe's Mössbauer splittings were mostly 1.6 to 3 times too large."}, "notes": ["The gradients are for atoms at rest. Vzz is the tensor's principal value of largest size. A coupling is the size of eQVzz/h, for the isotope's tabulated quadrupole moment Q (Stone, IAEA, INDC(NDS)-0833, 2021).", "Spin–orbit coupling is left out, which can move the gradients at and beside Tl. In our tests it moved some heavy elements' by next to nothing, and Bi's in Bi₂Se₃ by over half.", "We haven't compared a gradient at Tl with measurement, so the known error doesn't cover it.", "The gradients are those of the magnetic state, whose order, uneven filling of the orbitals or slight distortion can give a site a gradient or an asymmetry that the structure's symmetry forbids. Where it makes a site's atoms differ, the largest is given. An NQR line leaves out the hyperfine field of that order, which would split it.", "The remaining notes are on the crystal's structure and ground state.", "A non-collinear magnetic order, of which none was calculated, may be lower.", "In our tests on five chlorides and bromides, the gap in r²SCAN with a U was up to 1.5 eV too narrow.", "r²SCAN+U+rVV10 can choose the wrong magnetic order, or give one to a crystal that really has none.", "Where Cu is beyond divalent, the gap and the moments can be false: r²SCAN with a U gave both to LaCuO₃, whose films are paramagnetic metals (Wang et al., arXiv:2504.07369, 2025)."], "caution": "Some of these results are doubtful; see the notes after them.", "structure": {"cell": {"a": 7.419, "c": 4.233}, "sites": [["Tl", "2e", 0, 0.5, 0.5], ["Cu", "1a", 0, 0, 0], ["Br", "4j", 0.2311, 0.2311, 0]], "relaxed_in": "r²SCAN+U+rVV10 (U = 3 eV on Cu)", "starting_structure": "a calculated one, made by putting other elements into a structure from the Materials Project or the Crystallography Open Database and relaxing it with the learned potential PET-OMat"}, "values": {"sites": {"Tl": {"Vzz_1e21_V_per_m2": 2.77, "asymmetry": 0.85}, "Cu": {"Vzz_1e21_V_per_m2": -5.24, "asymmetry": 0.0, "Vzz_axis": "along c", "isotope": "63Cu", "quadrupole_coupling_size_MHz": 27.9, "highest_NQR_line_MHz": 13.9}, "Br": {"Vzz_1e21_V_per_m2": 24.9, "asymmetry": 0.22, "isotope": "79Br", "quadrupole_coupling_size_MHz": 186, "highest_NQR_line_MHz": 93.7}}}, "ground_state": {"method": "r²SCAN+U+rVV10", "program": "dft", "energy_above_hull_meV_per_atom": 43, "magnetic_order": "antiferromagnetic"}, "notes_on_the_results": {"notes": ["By Löwdin's projections, Cu's d orbitals hold 9.56 electrons, and dxy + dx²−y² − (dxz + dyz)/2 − dz² is −0.39, with z along the axis of Vzz. These counts move charge from anions to cations, so they compare only between sites with like neighbours, and to about 0.03 electron. A positive imbalance makes Vzz more positive, but uneven p orbitals, which aren't counted, often outweigh it.", "Where the asymmetry is near 1, Vzz's sign and axis say little.", "The remaining notes are on the crystal's structure and ground state.", "The electrons with a U may settle in several states, and this is the lowest that a search found in this cell."]}, "run_times": {"this_property": ["r²SCAN+U+rVV10 single point with electric field gradients (14 atoms, 96 k-points, spin-polarised): 11 s on 16 vCPUs (AMD EPYC).", "r²SCAN+U+rVV10 single point (14 atoms, 96 k-points, spin-polarised): 36 s on 16 vCPUs (Intel Xeon).", "Together these used 13 vCPU-minutes."]}}